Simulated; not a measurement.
{"formula": "Mg2Pd8Sn", "space_group": "C2/m", "property": "Bader charges", "method": {"name": "r²SCAN, with Bader's analysis of the density", "program": "our DFT code", "known_error": "In our tests on over 100 crystals, our DFT code's and VASP's mean charges of an element differed by 0.01 e in the median, and by about 0.3 e at most, in perchlorates, where our DFT code's match a calculation with all the electrons."}, "notes": ["Sites are numbered by element in the order of the structure's list, and are given only where an element's atoms differ by 0.05 e or more.", "A Bader charge is not an oxidation state: in a salt it's usually smaller, and in an alloy it also counts how the atoms share the space.", "Our own script averages the atoms' charges, and gives any maximum of the density on a bond between two like atoms of a non-metal or metalloid to those atoms.", "Electrons between the atoms, as in an electride, count as an atom's unless the density has a maximum there.", "The values leave out spin–orbit coupling."], "structure": {"cell": {"a": 14.115, "b": 4.081, "c": 6.163, "beta": 105.18}, "sites": [["Mg", "4i", 0.2788, 0, 0.3472], ["Pd", "4i", 0.095, 0, 0.458], ["Pd", "4i", 0.1785, 0, 0.9144], ["Pd", "4i", 0.3545, 0, 0.8038], ["Pd", "4i", 0.4587, 0, 0.2716], ["Sn", "2a", 0, 0, 0]], "relaxed_in": "r²SCAN", "starting_structure": "a calculated one from the Alexandria database"}, "values": {"mean_charges_e": {"Mg": 1.6, "Pd": -0.51, "Sn": 0.85}, "charges_of_unlike_sites_e": {"Pd1": -0.55, "Pd2": -0.54, "Pd3": -0.61, "Pd4": -0.33}, "mean_basin_volumes_Å3": {"Mg": 5.5, "Pd": 18.1, "Sn": 15.5}}, "ground_state": {"method": "r²SCAN", "program": "our DFT code", "energy_above_hull_meV_per_atom": 21, "magnetic_order": "none"}, "run_times": {"this_property": ["Our DFT code, r²SCAN single point with Bader charges (11 atoms, 576 k-points): 20 s on 16 vCPUs (AMD EPYC)."]}}